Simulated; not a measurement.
{"formula": "Sc2AlVO6", "space_group": "R3", "property": "spontaneous polarisation and its reversal", "method": {"name": "r²SCAN+U (U = 1 eV on V), by the Berry phase along a path from a relaxed non-polar structure, at 0 K", "program": "The DFT code, with our own scripts for that structure, the path, the branch and the barrier", "known_error": "In our tests on 22 ferroelectric phases, the polarisation at 0 K was typically 28% from the one measured at finite temperature and usually too high, by half or more in all five with barriers under 5 meV per atom. At worst it was 6.6 times the measured one in SrBi₂Ta₂O₉ and 3.5 times in Sn₂P₂S₆, or 1.9 and 2.3 times other published values, which we took up only after seeing those misses. No measurement tests the barrier or the field."}, "notes": ["The polarisation is the change from the reference, a non-polar structure halfway to the reversed crystal, on the one branch that the Berry phase follows over 10 points of a path from there to the crystal, which are interpolated and not relaxed. It is the charge that this route carries, and one that moves other atoms, or turns whole molecules, can give another size or the opposite sign.", "The shifts of the crystal's sites run from the reference to the crystal, and are measured from the mean of the O atoms.", "References were sought only in the cell of the crystal's magnetic order. An antipolar order that needs a larger cell wasn't tried, and could lie far lower, even below the crystal.", "The remaining notes are on the crystal's structure and ground state.", "In our tests on oxides, the gap in r²SCAN with a U missed measured ones by 0.5 eV on average, and was about as often too wide as too narrow.", "r²SCAN+U can choose the wrong magnetic order, or give one to a crystal that really has none."], "caution": "Some of these results are doubtful; see the notes after them.", "values": {"spontaneous_polarisation_μC_per_cm2": 86.3, "switching_barrier_upper_bound_meV_per_atom": 88.9, "polar_well_depth_upper_bound_meV_per_atom": null, "ideal_switching_field_upper_bound_MV_per_cm": null, "its_components_along_the_axes_μC_per_cm2": {"c": 86.3}, "quanta_between_branches_μC_per_cm2": {"c": 211}, "shifts_along_the_polarisation_Å": {"Sc1": 0.22, "Sc2": 1.18, "Al": 0.19, "V": 0.19, "O1": -0.09, "O2": 0.09}, "reference_band_gap_eV": 1.65, "reference_energy_above_the_crystal_meV_per_atom": null, "reference_structure": {"space_group": "R-3", "cell": {"a": 5.216, "c": 13.214}, "sites": [["Sc", "6c", 0, 0, 0.2141], ["Al", "3a", 0, 0, 0], ["V", "3b", 0, 0, 0.5], ["O", "18f", 0.0263, 0.3958, 0.7543]]}}, "structure": {"cell": {"a": 5.133, "c": 13.593}, "sites": [["Sc", "3a", 0, 0, 0], ["Sc", "3a", 0, 0, 0.499], ["Al", "3a", 0, 0, 0.2116], ["V", "3a", 0, 0, 0.7123], ["O", "9b", 0.048, 0.3415, 0.2792], ["O", "9b", 0.0566, 0.695, 0.7834]], "relaxed_in": "r²SCAN+U (U = 1 eV on V)", "starting_structure": "a calculated one from the Alexandria database"}, "ground_state": {"method": "r²SCAN+U", "program": "dft", "energy_above_hull_meV_per_atom": 51, "magnetic_order": "antiferromagnetic"}, "notes_on_the_results": {"notes": ["Relaxed with its symmetry held, the reference came out 39.6 meV per atom above the crystal. It is given with its own axes, origin and order of sites.", "The path has a hump, 47% of the way from the crystal to the reference. It may be far smaller or absent on a better path, and another route could be easier. Without the hump, the barrier would be the reference's own height.", "The ideal field, which is too unsure to be given as a value, came out as at most 50.7 MV/cm, from the path's steepest slope of the energy against the polarisation, with the whole crystal turning over at once. Real crystals switch at far lower fields, by moving the walls between domains, if they don't break down first.", "The path has a gap at every point that was calculated.", "With a U this crystal's electrons have several states, which weren't searched again in the reference. That could therefore lie lower, so its energy, the well's depth and the field aren't given as values. Where a reference slides back into the crystal, it is relaxed again from a symmetric filling of the orbitals, which can leave it tens of meV per atom too high."]}, "run_times": {"this_property": ["r²SCAN+U relaxation (20 atoms, 60 k-points, spin-polarised, 8 steps): 18 s on 16 vCPUs (Intel Xeon).", "r²SCAN+U single point (20 atoms, 196 k-points, spin-polarised): 22 s on 16 vCPUs (AMD EPYC).", "r²SCAN+U single point with band energies, 2 runs (20 atoms, 196 k-points, spin-polarised): 43 s (bands at 15 k-points) and 59 s (bands at 133 k-points) on 16 vCPUs (Intel Xeon).", "r²SCAN+U single point with Berry-phase polarisation, 12 runs (20 atoms, 75 k-points, spin-polarised): 12 to 28 s each on 16 vCPUs (Intel Xeon), summing to 3.8 min.", "Together these used 98 vCPU-minutes."]}}